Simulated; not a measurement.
{"formula": "Rb2SeS", "space_group": "Cmcm", "property": "band gap", "method": {"name": "HSE06, without phonons or spin–orbit coupling, but for the values that name the coupling", "program": "dft", "known_error": "In our tests on 150 semiconductors to which it gave 1 to 4 eV, HSE06 missed the measured gap by 0.3 eV on average, and was up to about 1 eV too narrow in ionic ones."}, "notes": ["Coordinates of k are in the reciprocal axes of the conventional cell."], "values": {"band_gap_eV": 2.04, "gap_type": "direct", "valence_top_at": "zone-boundary point k = (0, 1, 0)", "conduction_bottom_at": "zone-boundary point k = (0, 1, 0)", "least_direct_gap_eV": 2.04, "band_gap_with_spin_orbit_eV": 2.04}, "structure": {"cell": {"a": 4.615, "b": 13.523, "c": 8.649}, "sites": [["Rb", "8f", 0, 0.1256, -0.0035], ["Se", "4c", 0, 0.517, 0.25], ["S", "4c", 0, 0.6853, 0.25]], "relaxed_in": "r²SCAN+rVV10", "starting_structure": "a calculated one from the Alexandria database"}, "ground_state": {"method": "r²SCAN+rVV10", "program": "dft", "energy_above_hull_meV_per_atom": 31, "band_gap_eV": 1.28, "magnetic_order": "none"}, "notes_on_the_results": {"notes": ["Spin–orbit coupling doesn't change the gap in r²SCAN on this structure, and so is taken not to change HSE06's."]}, "run_times": {"this_property": ["HSE06 single point with band energies (8 atoms, 72 k-points, bands at 4 k-points): 23 s on 16 vCPUs (Intel Xeon).", "r²SCAN single point, 2 runs (8 atoms): 5 s (45 k-points) and 9 s (144 k-points) on 4 vCPUs (AMD EPYC).", "r²SCAN single point with band energies, 2 runs (8 atoms, 45 k-points): 6 s (bands at 24 k-points) and 12 s (bands at 82 k-points) on 4 vCPUs.", "r²SCAN+SOC single point with band energies (8 atoms, 45 k-points, with a search for the band edges over many further k-points): 14 s on 16 vCPUs (Intel Xeon).", "Together these used 12 vCPU-minutes.", "Of these, the runs added for a study of the band edges with spin–orbit coupling (methods run: r²SCAN, r²SCAN+SOC) used 5.9 vCPU-minutes.", "A calculation may also rest on runs that weren't added for it."]}}